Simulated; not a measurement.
{"title": "Co-reactant's ligand exchange, on amorphous HfO₂ with 6.7 OH per nm²: first Hf(NEtMe)₄ binds at O–H and loses NEtMe as HNEtMe; and in this step H₂O replaces the grafted group's NEtMe with OH, releasing HNEtMe", "sort": "co-reactant's ligand exchange", "process": "Steps of this sort occur in a co-reactant's half-cycle of atomic layer deposition. These molecules and this surface are one of many combinations that were calculated for comparison, and need not be a working process.", "equation": "O–Hf(NEtMe)₃* + H₂O → O–Hf(NEtMe)₂(OH)* + HNEtMe", "notation": "A star marks what is bound to the surface. The atoms before a grafted atom count the surface's hydrogens that its ligands have taken, and it may be bonded to more. NEtMe is ethylmethylamido.", "surface": "amorphous HfO₂ with 6.7 OH per nm², carrying the product of O–H* + Hf(NEtMe)₄ → O–Hf(NEtMe)₃* + HNEtMe. As first prepared, its Hf atom was bonded to two O and one OH of the face's own", "molecules": ["Hf(NEtMe)₄, tetrakis(ethylmethylamido)hafnium (TEMAH)", "H₂O, water", "HNEtMe, ethylmethylamine"], "series": [{"series": "on several surfaces: first Hf(NEtMe)₄ binds at X–H and loses NEtMe as HNEtMe; and in this step H₂O replaces the grafted group's NEtMe with OH, releasing HNEtMe", "what_changes": "the surface", "here": "amorphous HfO₂ with 6.7 OH per nm²"}, {"series": "on amorphous HfO₂ with 6.7 OH per nm²: first M(NEtMe)₄ binds at O–H and loses NEtMe as HNEtMe; and in this step H₂O replaces the grafted group's NEtMe with OH, releasing HNEtMe", "what_changes": "the central atom M", "here": "Hf"}, {"series": "on amorphous HfO₂ with 6.7 OH per nm²: first HfL₄ binds at O–H and loses L as HL; and in this step H₂O replaces the grafted group's L with OH, releasing HL", "what_changes": "the ligand L", "here": "NEtMe"}], "method": {"slab": "The slab was cut from a glass that the learned potential PET-MAD-S 1.6 quenched from the melt, and that r²SCAN+rVV10 relaxed to zero stress. Its lower part is held, and carries three split water molecules. That potential placed the water, and annealed the slab, and r²SCAN+rVV10 then chose among several forms. This is one patch of 1.2 nm² of one glass, whose sites differ from each other and from other patches'. For this record DFT relaxed all but the 49 held atoms of the slab's 141 (Hf₂₉C₉H₃₇N₃O₆₃), in a periodic cell of 11.05 by 10.82 Å at 92° (1.19 nm²) that is 30 Å high.", "dft": "Plane-wave PAW DFT in our DFT code, with a cutoff of 540 eV (around which the plane waves fade out), the Γ point alone, Gaussian smearing of 0.01 eV and a dipole correction. Each gas is one molecule in a box, at the same cutoff. Structures were converged on r²SCAN+rVV10's own forces, to 0.03 eV/Å unless a doubt says otherwise, by our optimiser, in which a learned potential only chooses the next point. Each energy is then a single point with a search for lower electronic states, magnetic ones included. The values in HSE06-D3(BJ), rev-vdW-DF2, RPBE and ωB97M-V are such single points on r²SCAN+rVV10's structures, and not those methods' own minima or saddles. RPBE has no dispersion term, so can put a state that dispersion binds, as it does a large adsorbed molecule, far too high.", "search": "Paths were searched with the potential PET-MAD (PET-MAD-S 1.6, learned from r²SCAN without spin), with D3(BJ) added. From 8 choices of reacting atoms it relaxed 248 poses with the bonds half made, tried to climb from 33 of them to saddles, and drove the bonds from 20 other starts, and found 41 paths, repeats included. The choices were of these sorts: at the grafted Hf, with the molecule's hydrogen going straight to the NEtMe; at the grafted Hf, with the molecule's proton passed on by an OH bonded to three Hf; at the grafted Hf, with the molecule's proton passed on by an OH bonded to one Hf; at the grafted Hf, with the molecule's proton passed on by an OH bonded to two Hf. A second learned potential made 173 further searches for saddles and relaxed 200 poses of the adsorbed gas. The path that is given began as the second potential's proposal. 9 of the lowest paths were then tried in DFT. The record gives one that runs downhill from the gas if there is one, and otherwise the lowest, preferring those without side reactions. A lower path, or another reaction altogether, may exist. Any barrier between the gas and the path's start wasn't searched for in DFT.", "zero_point_terms": "They are harmonic, from the vibrations of 18 atoms at and around the reacting bonds, with all the others held. Each is for r²SCAN+rVV10's own states, and needn't suit a method whose value is between others. None is given for a value whose free molecule isn't wholly among those atoms.", "warnings": "The optimiser's points go through the program's interface for dynamics, which can warn of a trajectory's energy whenever the search jumps to an unrelated structure. A real change of electronic state at a given structure shows against its single point, and is then listed as a doubt."}, "known_errors": ["This sort of step missed our check against measurements. Against 4 measured apparent activation energies, of silanes with silica's OH and of water with Al–CH₃, with zero-point terms added, r²SCAN+rVV10 was off by 0.27 eV on average (31% of their mean size), and too low in 2. On the same structures the error was 0.26 eV (30%) in HSE06-D3(BJ), 0.28 eV (33%) in rev-vdW-DF2, 0.48 eV (56%) in RPBE. Of 5 differences over 0.3 eV between those cases, r²SCAN+rVV10 had the right sign in 3, and was off by 0.45 eV (55%) on average. One reference was measured in supercritical CO₂, and one is our slope through two measured rates. No barrier of a metal precursor, or on a nitride, was checked. As a rough test of energies, one molecule's ligand exchanges in r²SCAN+rVV10 released this share of a whole cycle's measured heat, which includes the film's condensation: 72% for Al₂O₃.", "In 97 random steps of this kind, searched with one potential, a second search with twice the tries found a path more than 0.1 eV lower, or one with no barrier, in 16, where barriers averaged 0.9 eV. Three slower ones hadn't ended, and neither search can find a mechanism that wasn't among its routes.", "On our structures, mostly of non-metals, VASP's single points repeated 133 of r²SCAN+rVV10's barriers to 0.008 eV on average (1% of their mean size), and 159 reaction energies to 0.012 eV (1%). A finer k-mesh moved such values by under 0.01 eV on average (under 1%), and by 0.17 eV at most.", "Energies are electronic ones, extrapolated to no smearing, with no zero-point, thermal or entropy terms and no spin–orbit coupling. They hold for this slab and coverage, and the slab's size wasn't varied for this case."], "doubts": ["Some of these results are doubtful; see the notes after them."], "reacting_bonds": {"site_and_mechanism": "at the grafted Hf, with the molecule's hydrogen going straight to the NEtMe", "bonds_to_form": ["H143–N132", "Hf105–O142"], "bonds_to_break": ["O142–H143"], "bonds_free_to_break_or_stay": ["Hf105–N132"]}, "outcome": "No saddle was found, and the barrier is unknown. The path ran downhill, but from a shallow minimum 0.66 eV above the adsorbed complex, and the way there wasn't calculated. So from that complex this path needs at least that much.", "values": [{"quantity": "barrier", "definition": "No saddle was found, in r²SCAN+rVV10. The other methods didn't test that.", "eV": null}, {"quantity": "adsorption energy", "definition": "The energy of the adsorbed complex less that of the reactants apart. It's negative where the gas binds, before it reacts. Only places near the reacting sites were searched.", "eV": {"r²SCAN+rVV10": -0.84, "HSE06-D3(BJ)": -0.72, "rev-vdW-DF2": -0.72, "RPBE": -0.29, "ωB97M-V": -0.81}, "agreement": "The slab's 4 methods with dispersion agree on the sign, and span 0.12 eV, or 14% of r²SCAN+rVV10's value. RPBE, without dispersion, has the same sign as r²SCAN+rVV10.", "zero_point_term_to_add_eV": {"r²SCAN+rVV10": 0.1}}, {"quantity": "reaction energy", "definition": "The energy of the products apart less that of the reactants apart. It's negative where the step releases energy. The surface after was relaxed from this path's end, and may not be in its lowest form.", "eV": {"r²SCAN+rVV10": -0.45, "HSE06-D3(BJ)": -0.45, "rev-vdW-DF2": -0.51, "RPBE": -1.5, "ωB97M-V": -0.38}, "agreement": "The slab's 4 methods with dispersion agree on the sign, and span 0.13 eV, or 29% of r²SCAN+rVV10's value. RPBE, without dispersion, has the same sign as r²SCAN+rVV10."}, {"quantity": "reaction energy to the lowest product found", "definition": "The same equation's energy, to the lowest product of a separate search over sites and conformers, which a learned potential proposed and DFT relaxed. No path to that product was calculated. This case's series take this value. Its route or site, before it relaxed: at the grafted Hf, with the molecule's hydrogen going straight to the NEtMe. In it Hf105 is bonded to O142, N120, N108, O97, O78 and O94; O142 is bonded to H144 and Hf105. It's the lower of the two in r²SCAN+rVV10, but in RPBE the product of the plain reaction energy lies lower.", "eV": {"r²SCAN+rVV10": -0.61, "HSE06-D3(BJ)": -0.54, "rev-vdW-DF2": -0.63, "RPBE": -1.36, "ωB97M-V": -0.54}, "agreement": "The slab's 4 methods with dispersion agree on the sign, and span 0.09 eV, or 15% of r²SCAN+rVV10's value. RPBE, without dispersion, has the same sign as r²SCAN+rVV10."}, {"quantity": "reaction energy before anything leaves", "definition": "The energy of the path's end less that of the reactants apart.", "eV": {"r²SCAN+rVV10": -1.19, "HSE06-D3(BJ)": -1.08, "rev-vdW-DF2": -1.0, "RPBE": -0.4, "ωB97M-V": -1.22}, "agreement": "The slab's 4 methods with dispersion agree on the sign, and span 0.22 eV, or 18% of r²SCAN+rVV10's value. RPBE, without dispersion, has the same sign as r²SCAN+rVV10.", "zero_point_term_to_add_eV": {"r²SCAN+rVV10": 0.17}}, {"quantity": "desorption energy of what leaves", "definition": "The energy of the products apart less that of the path's end. It includes the surface's relaxation afterwards, and no barrier to it was searched for.", "eV": {"r²SCAN+rVV10": 0.74, "HSE06-D3(BJ)": 0.63, "rev-vdW-DF2": 0.5, "RPBE": -1.1, "ωB97M-V": 0.84}, "agreement": "The slab's 4 methods with dispersion agree on the sign, and span 0.34 eV, or 46% of r²SCAN+rVV10's value. RPBE, without dispersion, has the opposite sign to r²SCAN+rVV10."}], "notes": ["The search met a form of the surface 0.11 eV below the one that it began from, and energies count from the lower. A state that doesn't share that form may be too high by about as much.", "DFT's first path began at -0.19 eV from the reactants apart in r²SCAN+rVV10, had no saddle, and left the barrier unknown. It then tried the proposed paths that have saddles. That gave a path whose saddles and end reach -0.01 eV, and whose last energy, with any further reactions, is -0.32 eV. It was less sound or not clearly better, so this record gives the first. The first's last energy is -0.45 eV."], "states": {"about": "All of these are r²SCAN+rVV10's, unless a key names another method. An atom's number is its place in the cell, and a bonded neighbour is any atom within about 1.3 times the sum of the covalent radii, which at a saddle can be a mere contact. Energies count from the surface before the step, with any arriving gas far away. Stiff vibrations are the harmonic ones above 1300 cm⁻¹, of the atoms around the reacting bonds alone. A slab's gap and edges are those of the whole thin slab at its k-points, surface states and underside included, so they aren't the material's own. Where a molecule has no bound empty level, its LUMO is a state of its box. The dipole is the whole cell's, and is positive where its positive end is on top.", "in_order": [{"state": "the surface before the step", "is": "a minimum", "lengths_Å": {"Hf105–N132": 2.05}, "bonded_neighbours_Å": {"Hf105": "N132 2.05, N120 2.07, N108 2.10, O97 2.13, O78 2.25, O94 2.41, C131 2.86", "N132": "C133 1.44, C131 1.46, Hf105 2.05"}, "bader_charges_e": {"Hf105": 2.54, "N132": -1.26}, "gap_eV": {"r²SCAN+rVV10": 3.23, "HSE06-D3(BJ)": 4.18}, "band_edges_from_the_vacuum_eV": {"r²SCAN+rVV10": {"highest_filled": -4.69, "lowest_empty": -1.45}, "HSE06-D3(BJ)": {"highest_filled": -5.27, "lowest_empty": -1.09}}, "dipole_e_Å": 0.43}, {"state": "the arriving gas", "is": "a molecule of H₂O", "lengths_Å": {"O142–H143": 0.96}, "stiff_vibrations_per_cm": [1642, 3811, 3913], "bonded_neighbours_Å": {"O142": "H143 0.96, H144 0.96", "H143": "O142 0.96"}, "bader_charges_e": {"O142": -1.13, "H143": 0.57}, "homo_lumo_gap_eV": {"r²SCAN+rVV10": 7.22, "HSE06-D3(BJ)": 7.97}}, {"state": "the adsorbed complex", "is": "a minimum off the path, the lowest that was found with the gas whole, which may lie at another site", "energy_eV": -0.84, "lengths_Å": {"O142–H143": 0.97, "O142–Hf71": 2.26, "H144–N132": 1.89}, "bonded_neighbours_Å": {"Hf71": "O99 2.03, O56 2.09, O80 2.09, O70 2.13, O67 2.22, O142 2.26, O61 2.37", "N132": "C133 1.46, C131 1.47, Hf105 2.16", "O142": "H143 0.97, H144 1.00, Hf71 2.26", "H143": "O142 0.97", "H144": "O142 1.00"}, "bader_charges_e": {"Hf71": 2.75, "N132": -1.25, "O142": -1.26, "H143": 0.62, "H144": 0.63, "sum over the atoms from the gas": -0.01}, "gap_eV": {"r²SCAN+rVV10": 3.43, "HSE06-D3(BJ)": 4.32}, "dipole_e_Å": 0.61, "other_bonds_since_the_reactants": "Hf71–O142 formed"}, {"state": "the path's start", "is": "a minimum", "energy_eV": -0.19, "lengths_Å": {"H143–N132": 1.62, "Hf105–O142": 2.93, "O142–H143": 1.05, "Hf105–N132": 2.14}, "other_bonds_since_the_reactants": "Hf62–O142 formed"}, {"state": "the path's end", "is": "a minimum", "energy_eV": -1.19, "lengths_Å": {"H143–N132": 1.02, "Hf105–O142": 2.18, "O142–H143": 2.13, "Hf105–N132": 2.39}, "bonded_neighbours_Å": {"Hf105": "O97 2.02, O142 2.18, O78 2.24, N108 2.09, N120 2.10, N132 2.39", "N132": "H143 1.02, C133 1.47, C131 1.49, Hf105 2.39", "O142": "H144 0.96, Hf105 2.18, Hf62 2.24", "H143": "N132 1.02"}, "bader_charges_e": {"Hf105": 2.57, "N132": -1.13, "O142": -1.29, "H143": 0.43}, "gap_eV": {"r²SCAN+rVV10": 3.15, "HSE06-D3(BJ)": 4.06}, "dipole_e_Å": 0.62, "other_bonds_since_the_reactants": "Hf62–O142 formed, and O94–Hf105 parted"}, {"state": "the surface after the step", "is": "a minimum", "lengths_Å": {"Hf105–O142": 2.05}, "stiff_vibrations_per_cm": [3552, 3847], "bonded_neighbours_Å": {"Hf105": "O97 2.01, O142 2.05, O78 2.17, N108 2.04, N120 2.05", "O142": "H144 0.96, Hf105 2.05, Hf62 2.33"}, "bader_charges_e": {"Hf105": 2.55, "O142": -1.29}, "gap_eV": {"r²SCAN+rVV10": 3.56, "HSE06-D3(BJ)": 4.5}, "band_edges_from_the_vacuum_eV": {"r²SCAN+rVV10": {"highest_filled": -4.92, "lowest_empty": -1.36}, "HSE06-D3(BJ)": {"highest_filled": -5.52, "lowest_empty": -1.02}}, "dipole_e_Å": 0.49, "other_bonds_since_the_reactants": "Hf62–O142 formed, and O94–Hf105 parted"}, {"state": "the leaving gas", "is": "a molecule of C₃H₉N", "lengths_Å": {"H143–N132": 1.01}, "bonded_neighbours_Å": {"N132": "H143 1.01, C133 1.45, C131 1.45", "H143": "N132 1.01"}, "bader_charges_e": {"N132": -1.03, "H143": 0.33}, "homo_lumo_gap_eV": {"r²SCAN+rVV10": 5.15, "HSE06-D3(BJ)": 5.6}}]}, "structures": {"about": "Positions in Å of the reacting groups and the atoms that hold them, with the vacuum along +z. The slab is periodic in its plane, so two bonded atoms may be printed a cell apart. The minima and saddles are r²SCAN+rVV10's.", "the path's start": "Hf62 -0.83 5.11 14.69; O78 0.80 5.03 15.97; O94 2.59 6.39 17.36; O97 2.58 3.56 17.10; Hf105 1.01 4.34 18.18; N108 0.23 2.45 18.46; N120 2.19 4.65 19.85; C130 -2.80 5.35 19.72; C131 -1.28 5.29 19.87; N132 -0.54 5.73 18.67; C133 -0.63 7.17 18.50; H134 -3.29 5.05 20.65; H135 -3.16 4.68 18.93; H136 -3.14 6.35 19.47; H137 -0.97 4.27 20.12; H138 -0.98 5.92 20.72; H139 -0.32 7.68 19.42; H140 -1.64 7.52 18.25; H141 0.03 7.51 17.70; O142 -1.53 4.26 16.72; H143 -1.32 4.95 17.48; H144 -2.48 4.11 16.64", "the path's end": "Hf62 -0.85 5.09 14.72; O78 0.81 5.16 15.94; O94 2.99 6.52 17.15; O97 2.30 3.57 17.15; Hf105 0.56 4.20 17.95; N108 -0.04 2.25 18.38; N120 1.49 4.72 19.76; C130 -3.16 5.65 19.05; C131 -1.70 5.55 19.43; N132 -0.77 6.13 18.42; C133 -0.48 7.56 18.64; H134 -3.80 5.23 19.82; H135 -3.36 5.10 18.13; H136 -3.46 6.69 18.89; H137 -1.42 4.50 19.61; H138 -1.51 6.06 20.38; H139 0.05 7.71 19.58; H140 -1.41 8.14 18.67; H141 0.13 7.94 17.82; O142 -1.23 4.13 16.70; H143 -1.26 6.10 17.52; H144 -1.95 3.50 16.72"}, "notes_on_the_results": {"doubts": ["Another proposed path, which might be lower, came to nothing in DFT. A fragment took another site first."]}, "run_times": ["search for the lowest product with the learned potential PET-MAD and D3(BJ), 2 runs (144 to 154 atoms): 747 to 871 s each on 16 vCPUs (AMD EPYC).", "first guesses at the step's saddles with the learned potential PET-MAD and D3(BJ), 2 runs (144 to 154 atoms): 522 to 762 s each on 16 vCPUs (Intel Xeon).", "relaxations with a learned potential, and not DFT, 3 runs (131 to 144 atoms): 42 to 68 s each on one shared H100.", "checks of the proposed structures with the learned potential PET-MAD and D3(BJ), 3 runs (144 to 154 atoms): 91 to 655 s each on 8 vCPUs (AMD EPYC, Intel Xeon).", "r²SCAN+rVV10 relaxation in our DFT code, with the learned potential PET-MAD choosing the steps, 18 runs (105 to 144 atoms): 46 to 906 s each on 16 vCPUs (AMD EPYC, Intel Xeon).", "r²SCAN+rVV10 single point in our DFT code, with a search for lower electronic states, 25 runs (105 to 144 atoms): 98 to 842 s each on 16 vCPUs (AMD EPYC, AMD EPYC 9755, Intel Xeon).", "r²SCAN+rVV10 relaxation of a molecule in our DFT code, with the learned potential PET-MAD choosing the steps (49 atoms): 60 s on 16 vCPUs (AMD EPYC).", "r²SCAN+rVV10 single point of a molecule in our DFT code, with a search for lower electronic states (49 atoms): 68 s on 16 vCPUs (AMD EPYC).", "search for the step's paths with the learned potential PET-MAD and D3(BJ) (144 atoms): 9,713 s on 16 vCPUs (AMD EPYC).", "searches for saddles and their ends with a learned potential, and not DFT, 3 runs (144 atoms): 36 to 765 s each on one shared H100.", "turning groups about their bonds, with no energies: 4 s on 4 vCPUs (Intel Xeon).", "r²SCAN+rVV10 relaxation of a molecule in our DFT code, with the learned potential PET-MAD choosing the steps, 4 runs (3 to 13 atoms): 12 to 54 s each on 8 vCPUs (AMD EPYC, Intel Xeon).", "r²SCAN+rVV10 single point of a molecule in our DFT code, with a search for lower electronic states, 4 runs (3 to 13 atoms): 15 to 45 s each on 8 vCPUs (AMD EPYC, AMD EPYC 9755).", "r²SCAN+rVV10 search for saddles and their ends in our DFT code, with the learned potential PET-MAD choosing the steps, 2 runs (144 atoms): 2,129 to 13,694 s each on 16 vCPUs (AMD EPYC).", "rev-vdW-DF2 single point in our DFT code, with a search for lower electronic states, 3 runs (131 to 141 atoms): 73 to 125 s each on 16 vCPUs (AMD EPYC, AMD EPYC 9755).", "RPBE single point in our DFT code, with a search for lower electronic states, 3 runs (131 to 141 atoms): 55 to 70 s each on 16 vCPUs (AMD EPYC, Intel Xeon).", "HSE06-D3(BJ) single point in our DFT code, with a search for lower electronic states, 2 runs (131 to 141 atoms): 21 to 22 s each on one H100.", "ωB97M-V single point in our DFT code, with a search for lower electronic states, 2 runs (131 to 141 atoms): 44 to 71 s each on one H100.", "rev-vdW-DF2 single point of a molecule in our DFT code, with a search for lower electronic states, 2 runs (3 to 13 atoms): 11 to 15 s each on 8 vCPUs (AMD EPYC).", "RPBE single point of a molecule in our DFT code, with a search for lower electronic states, 2 runs (3 to 13 atoms): 6 to 9 s each on 8 vCPUs (AMD EPYC).", "HSE06-D3(BJ) single point of a molecule in our DFT code, with a search for lower electronic states, 2 runs (3 to 13 atoms): 12 to 19 s each on 8 vCPUs (AMD EPYC).", "ωB97M-V single point of a molecule in our DFT code, with a search for lower electronic states, 2 runs (3 to 13 atoms): 34 to 52 s each on 8 vCPUs (AMD EPYC).", "rev-vdW-DF2 single points on 3 structures in our DFT code, with a search for lower electronic states (144 atoms): 602 s on 16 vCPUs (Intel Xeon).", "RPBE single points on 3 structures in our DFT code, with a search for lower electronic states (144 atoms): 185 s on 16 vCPUs (Intel Xeon).", "HSE06-D3(BJ) single points on 3 structures in our DFT code, with a search for lower electronic states (144 atoms): 123 s on one H100.", "ωB97M-V single points on 3 structures in our DFT code, with a search for lower electronic states (144 atoms): 130 s on one H100.", "r²SCAN+rVV10 force constants by finite differences in our DFT code, 10 runs (131 to 144 atoms): 683 to 3,591 s each on 16 vCPUs (AMD EPYC, Intel Xeon, Intel Xeon 6975P-C).", "r²SCAN+rVV10 force constants by finite differences in our DFT code, 2 runs (3 to 13 atoms): 35 to 155 s each on 8 vCPUs (AMD EPYC).", "HSE06-D3(BJ) single point in our DFT code, with a search for lower electronic states (141 atoms): 472 s on 16 vCPUs (AMD EPYC).", "ωB97M-V single point in our DFT code, with a search for lower electronic states (141 atoms): 2,162 s on 16 vCPUs (AMD EPYC).", "rev-vdW-DF2 single points on 5 structures in our DFT code, with a search for lower electronic states (144 atoms): 521 s on 16 vCPUs (Intel Xeon).", "RPBE single points on 5 structures in our DFT code, with a search for lower electronic states (144 atoms): 780 s on 16 vCPUs (Intel Xeon).", "HSE06-D3(BJ) single points on 5 structures in our DFT code, with a search for lower electronic states (144 atoms): 114 s on one H100.", "ωB97M-V single points on 5 structures in our DFT code, with a search for lower electronic states (144 atoms): 272 s on one H100."]}